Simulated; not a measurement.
{"formula": "Ir4InB4", "space_group": "P4_2/n", "property": "orbital make-up of the electronic states", "method": {"name": "r²SCAN, with Löwdin's projections of the states", "program": "our DFT code", "known_error": "In our tests on 61 crystals, our DFT code and VASP agreed within 0.05 eV on a centre and 1 point on a share nine times in ten, but another choice of orbitals often changes a share by 10 to 60% of itself, and typically moves a centre by 0.1 eV, or by 0.3 for an early metal's d and 0.7 for a metal's p."}, "notes": ["Our DFT code projects the states on free atoms' orbitals, made orthogonal by Löwdin's method, and our own script averages over energy, so counts and shares are approximate.", "A shell's centre is the mean energy of the middle 80% of its filled states, over all its element's atoms, and its marks are the means around their 10% and 90% points. Its count includes its share of the bonds, so a formally empty shell has one too.", "Energies are from the Fermi level, and states are counted down to −12 eV, or −17 for In 5s, In 5p and B 2p. A shell may have gaps between its marks, so its centre is a mean and needn't be a level. Weight in a distant band can pull a mark far out, and the centre too.", "Densities of states are of both spins, and are converged to about 5%, except beside narrow peaks and in dips. Those at the Fermi level are averaged over about 0.1 eV, so beside a steep edge they take in its tail.", "The rest of the states lies in shells that aren't named, such as most elements' outer s, or in no orbital, as between the atoms. Most metals' empty p shells aren't projected on, so their neighbours' counts and shares take in part of that weight.", "These states are calculated without spin–orbit coupling, which would split In 5p and Ir 5d."], "structure": {"origin_choice": 2, "cell": {"a": 7.578, "c": 4.057}, "sites": [["Ir", "8g", 0.0887, 0.6424, 0.6349], ["In", "2a", 0.25, 0.25, 0.25], ["B", "8g", 0.047, 0.917, 0.6373]], "relaxed_in": "r²SCAN", "starting_structure": "a calculated one from the Alexandria database"}, "values": {"filled_shells": {"Ir 5d": {"electrons_per_atom": 7.8, "centre_eV": -4.02, "lower_mark_eV": -7.4, "upper_mark_eV": -1.2}, "In 5s": {"electrons_per_atom": 1.0, "centre_eV": -6.48, "lower_mark_eV": -10.2, "upper_mark_eV": -1.7}, "In 5p": {"electrons_per_atom": 1.6, "centre_eV": -4.74, "lower_mark_eV": -11.0, "upper_mark_eV": -1.0}, "B 2p": {"electrons_per_atom": 2.5, "centre_eV": -5.64, "lower_mark_eV": -9.2, "upper_mark_eV": -2.2}}, "states_at_the_fermi_level_per_eV_per_atom": 0.19, "mean_states_per_eV_per_atom_in_ranges_from_the_fermi_level": {"−1.5 to 0 eV": 0.39, "−0.3 to 0 eV": 0.35, "0 to 0.3 eV": 0.15, "0 to 1.5 eV": 0.29}, "shares_at_the_fermi_level_percent": {"Ir 5d": 64, "B 2p": 16, "In 5p": 6, "In 5s": 4, "the rest": 10}, "states_at_the_fermi_level_per_eV_per_atom_of_its_element": {"Ir 5d": 0.27, "In 5s": 0.07, "In 5p": 0.1, "B 2p": 0.069}}, "ground_state": {"method": "r²SCAN", "program": "our DFT code", "energy_above_hull_meV_per_atom": 55, "magnetic_order": "none"}, "notes_on_the_results": {"notes": ["Within 1.5 eV of the Fermi level the density of states, per eV and atom and averaged over about 0.1 eV, is highest (0.72) at the lower end of that range. Within 1.5 eV of the Fermi level it is lowest (0.14) at +0.25 eV."]}, "run_times": {"this_property": ["Our DFT code, r²SCAN single point with density of states (18 atoms, 225 k-points, 1,296-point k-mesh for the density of states): 45 s on 16 vCPUs (Intel Xeon)."]}}